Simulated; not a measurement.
{"molecule": "GaMe2(CH2tBu)", "what": "The cross section and rate for the ionisation of dimethyl(neopentyl)gallium by electrons, with its polarisability, in the gas", "formula": "C7H17Ga", "ligands": {"Me": "methyl", "CH2tBu": "neopentyl"}, "about": "Each species is calculated as one molecule in vacuum, in its lowest form found. Molecules are chosen to fill series, and some have never been made.", "series": ["The ions of MMe2(CH2tBu), in the gas", "The ions of GaMe2X, in the gas"], "method": {"structure": "The lowest form found of the neutral, a singlet, from starts that the learned potential OrbMol-v2 proposed. It was relaxed in ωB97X-D3(BJ), in PySCF.", "cross_section": "The binary-encounter-Bethe (BEB) model of Kim and Rudd (Phys. Rev. A 50, 3954), a formula with no fitted constant, on the binding and kinetic energies of Hartree–Fock orbitals from PySCF 2.15.1. Those are in def2-TZVP. The level with the largest share (100%) of the orbital that ωB97X-D3(BJ)'s ion lacks is moved to ωB97M-V's vertical ionisation energy, as is any that lies above that, and the others keep Hartree–Fock's energies, which are often too deep. The rates depend strongly on those levels, so they're rougher than the peak. It's the total over all the ions that a collision gives, but leaves out excitation followed by autoionisation. Orbitals of like energies are listed together. Atoms beyond Ne have that basis uncontracted, and SBKJC core potentials, after Huo and Kim (Chem. Phys. Lett. 319, 576). Ionisation from those cores is left out.", "on_G₀W₀'s_levels": "The same sum, on ωB97X-D3(BJ)'s orbitals in that basis, with their binding energies from PySCF's G₀W₀ (density-fitted, by analytic continuation), and with no level moved. Each estimates a band of the photoelectron spectrum, without spin–orbit coupling, though beyond about 20 eV a real band often breaks up into satellites. Levels that DFT puts deeper than 40 eV only keep DFT's energies, and are marked so. A level's make-up is Löwdin's, in the free atoms' orbitals.", "dipole_and_polarisability": "ωB97M-V without its VV10 term, in PySCF, with all electrons in x2c-TZVPPall and diffuse functions. The polarisability is the electronic part alone, from the dipole in small static fields."}, "checks_against_measurements": ["On 13 measured peak cross sections of main-group molecules (etchants, CO2 and halides of Si, Ga, Ge and Sn), BEB on Hartree–Fock's levels is off by a mean of 1.54 Å² (20.6%), and it misses the limits that were set beforehand (20% in values, 50% in their differences, and 85% of those with the right sign). Its mean signed error is -9.8%, and its largest is 3.71 Å². Its differences between related molecules are 38% off, and 10 of the 11 that are clearly not zero have the right sign. On those 13, BEB on G₀W₀'s levels is off by 22.7%, and misses the limits too. On 7 more (alcohols, oxides of nitrogen and C2H2), which are too few to judge, the two are off by 12.5% and 20.6%, or 16.1% and 19.5% with a rough value for SiMe4.", "The rates, and the cross sections away from the peak, aren't checked.", "On 240 measured photoelectron bands up to 20 eV, of 50 small closed-shell molecules with no metal (matched in order), G₀W₀ is off by a mean of 0.24 eV (1.6%) and at most 1.0 eV, which passes the limit of 3% that was set beforehand. On 58 measured first bands of closed shells, many with heavy atoms, G₀W₀ is off by a mean of 0.15 eV (1.3%) and at most 0.5 eV, which passes the limit of 3% that was set beforehand. Radicals' aren't checked.", "On 16 measured polarisabilities (of hydrides, halides, three metallocenes and OsO4), ωB97M-V is off by a mean of 0.31 Å³ (3.6%), which passes the limit of 6% that was set beforehand, as do its trends. It had no case like this one, so this counts as unchecked."], "vertical_ionisation_energy_eV": {"ωB97M-V": 9.01, "PBE0-D3(BJ)": 8.74, "r²SCAN-D4": 8.58, "B2GP-PLYP-D3(BJ)": 8.94}, "Hartree–Fock_orbitals_[binding_eV,kinetic_eV,electrons]": [[9.9, 36.9, 2, "moved to the ionisation energy"], [10.3, 35.1, 2], [12.3, 34.3, 4], [12.7, 33.0, 2], [13.7, 28.3, 4], [14.0, 27.6, 2], [14.4, 26.0, 6], [14.8, 25.5, 4], [15.0, 24.8, 2], [16.4, 25.2, 6], [19.7, 34.8, 2], [24.5, 38.4, 4], [25.1, 34.7, 6], [29.8, 43.7, 2], [31.1, 346.0, 10], [122.2, 166.8, 6], [178.2, 88.6, 2], [304.9, 435.9, 14]], "BEB_cross_section_Å²": {"10 eV": 0.154, "12 eV": 0.678, "15 eV": 2.4, "20 eV": 7.49, "30 eV": 14.8, "50 eV": 20.9, "70 eV": 22.2, "100 eV": 21.7, "200 eV": 17.3, "500 eV": 10.3, "1000 eV": 6.29}, "its_peak": {"eV": 74, "Å²": 22.3}, "BEB_rate_coefficient_for_Maxwellian_electrons_m³_per_s": {"kT = 2 eV": {"value": 4.5e-16, "with_the_methods'_highest_and_lowest_ionisation_energies": [4.5e-16, 5.1e-16]}, "kT = 3 eV": {"value": 3.8e-15, "with_the_methods'_highest_and_lowest_ionisation_energies": [3.8e-15, 4.1e-15]}, "kT = 5 eV": {"value": 2.6e-14, "with_the_methods'_highest_and_lowest_ionisation_energies": [2.6e-14, 2.7e-14]}, "kT = 10 eV": {"value": 1.5e-13, "with_the_methods'_highest_and_lowest_ionisation_energies": [1.5e-13, 1.5e-13]}}, "on_G₀W₀'s_levels": {"G₀W₀_levels_[binding_eV,kinetic_eV,electrons,make-up]": [[9.2, 39.3, 2, "74% C 2p"], [9.7, 37.8, 2, "73% C 2p"], [11.4, 35.0, 4, "74% C 2p, 22% H 1s"], [11.9, 33.8, 2, "70% C 2p, 27% H 1s"], [12.9, 29.1, 4, "56% C 2p, 42% H 1s"], [13.2, 29.1, 2, "60% C 2p, 28% H 1s"], [13.6, 27.0, 6, "59% C 2p, 38% H 1s"], [14.0, 25.8, 6, "60% C 2p, 30% H 1s"], [15.3, 26.0, 6, "67% C 2p, 26% H 1s"], [17.7, 36.0, 2, "41% C 2p, 28% H 1s"], [21.4, 49.2, 4, "46% C 2s, 33% H 1s"], [21.9, 42.5, 2, "47% C 2s, 33% H 1s"], [22.2, 36.7, 4, "47% C 2s, 34% H 1s"], [25.3, 341.9, 10, "96% Ga 3d"], [25.6, 40.2, 2, "65% C 2s"], [104.4, 165.6, 6, "100% Ga 3p", "DFT's"], [155.3, 87.9, 2, "99% Ga 3s", "DFT's"], [279.1, 435.5, 14, "99% C 1s", "DFT's"]], "BEB_cross_section_Å²": {"10 eV": 0.147, "12 eV": 0.817, "15 eV": 3.32, "20 eV": 9.11, "30 eV": 17.2, "50 eV": 23.6, "70 eV": 24.8, "100 eV": 24.0, "200 eV": 19.0, "500 eV": 11.3, "1000 eV": 6.91}, "its_peak": {"eV": 72, "Å²": 24.8}, "BEB_rate_coefficient_for_Maxwellian_electrons_m³_per_s": {"kT = 2 eV": 5.5e-16, "kT = 3 eV": 4.7e-15, "kT = 5 eV": 3.2e-14, "kT = 10 eV": 1.7e-13}, "agreement": "Its first level, at 9.23 eV, is 2% above ωB97M-V's vertical ionisation energy. Its peak is 11% above that on Hartree–Fock's levels, and its rate at kT = 3 eV is 24% above theirs."}, "in_ωB97M-V": {"dipole_moment_D": 0.13, "mean_polarisability_Å³": 17.5}, "atoms_in_ωB97X-D3(BJ)_Å": "Ga 0.000 0.000 0.000; C 0.860 0.571 1.685; H 1.628 -0.132 2.041; H 0.097 0.670 2.476; H 1.324 1.565 1.571; C -1.169 1.316 -0.895; H -1.596 2.025 -0.168; H -1.991 0.865 -1.472; H -0.562 1.906 -1.604; C 0.226 -3.788 -2.204; C -0.303 -2.379 -1.884; C -0.076 -1.474 -3.104; C -1.807 -2.470 -1.584; C 0.439 -1.811 -0.661; H 1.305 -3.760 -2.430; H -0.292 -4.224 -3.075; H 0.079 -4.467 -1.348; H -0.570 -1.884 -4.001; H -0.477 -0.462 -2.935; H 1.000 -1.380 -3.327; H -2.360 -2.896 -2.437; H -1.993 -3.113 -0.707; H -2.234 -1.476 -1.372; H 1.529 -1.804 -0.856; H 0.320 -2.495 0.201", "run_times": ["ωB97X-D3(BJ) relaxations of a neutral species, with its vibrations, and its single points in four functionals and with spin–orbit coupling, and its ions at that structure, its Hartree–Fock orbitals and its dipole in small fields, in PySCF (25 atoms): 1,185 s on 8 vCPUs (AMD EPYC).", "ωB97X-D3(BJ) single points of a neutral and its cation, with the neutral's Hartree–Fock orbitals and G0W0 levels, in PySCF (25 atoms): 280 s on 8 vCPUs (AMD EPYC)."]}